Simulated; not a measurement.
{"formula": "BaYVO4", "space_group": "Pnma", "property": "magnetic ground state among collinear orders", "method": {"name": "r²SCAN+U (U = 1 eV on V)", "program": "dft", "known_error": "On oxides and halides with a U in our tests, it told rightly whether a magnet has a net moment or is an antiferromagnet in 158 of 184, missed measured ordered moments by 0.3 μB on average, and gave an order to 10 of 11 that really have none. Its competing phases and elements may have used any of our builds. Put on one zero, their energies agreed within 0.13 meV per atom in nine of ten, but about one magnetic run in fifty ended in another state."}, "notes": ["The moments are spins alone, and a site's is that within a sphere whose radius is about 0.4 of its atom's shortest bond.", "A label such as V1 counts that element's sites, in the structure's order.", "In our tests on oxides, the gap in r²SCAN with a U missed measured ones by 0.5 eV on average, and was about as often too wide as too narrow."], "caution": "Some of these results are doubtful; see the notes after them.", "structure": {"cell": {"a": 13.157, "b": 5.719, "c": 10.222}, "sites": [["Ba", "4c", 0.0884, 0.25, 0.1048], ["Ba", "4c", 0.2881, 0.25, 0.8308], ["Y", "4c", 0.0841, 0.25, 0.4881], ["Y", "4c", 0.3595, 0.25, 0.1932], ["V", "4c", 0.03, 0.25, 0.7856], ["V", "4c", 0.3098, 0.25, 0.4798], ["O", "4c", 0.2128, 0.25, 0.325], ["O", "4c", 0.4122, 0.25, 0.6178], ["O", "8d", 0.0031, 0.0086, 0.6421], ["O", "8d", 0.1098, 0.0014, 0.8715], ["O", "8d", 0.2164, 0.0123, 0.5636]], "relaxed_in": "r²SCAN+U (U = 1 eV on V)", "starting_structure": "a guess, made by putting other elements into another crystal's structure, and relaxing or resizing it with learned potentials"}, "values": {"magnetic_order": "antiferromagnetic", "kind_of_order_is_decided_in_this_method": true, "net_moment_μB_per_formula_unit": 0.0, "site_moments_μB": {"V1": [1.36, -1.36], "V2": [1.49, -1.49], "O2": [0.06, -0.06]}, "list_of_orders": [{"order": "the ground state's order (spins opposed in none of the V1–V2 pairs at 3.76 Å, all at 4.08 Å and none at 4.82 Å)", "energy_meV_per_magnetic_atom": -17.6}, {"order": "spins opposed in none of the V1–V2 pairs at 3.76 Å, all at 4.08 Å and all at 4.82 Å", "energy_meV_per_magnetic_atom": -17.0}, {"order": "spins opposed in none of the V1–V2 pairs at 3.76 Å, half at 4.08 Å and none at 4.82 Å", "energy_meV_per_magnetic_atom": -10.1}, {"order": "spins opposed in none of the V1–V2 pairs at 3.76 Å, half at 4.08 Å and all at 4.82 Å", "energy_meV_per_magnetic_atom": -9.5}, {"order": "parallel spins", "energy_meV_per_magnetic_atom": 0}, {"order": "spins opposed in all of the V1–V2 pairs at 3.76 Å, all at 4.08 Å and none at 4.82 Å", "energy_meV_per_magnetic_atom": 33}]}, "ground_state": {"method": "r²SCAN+U", "program": "dft", "energy_above_hull_meV_per_atom": 0}, "notes_on_the_results": {"notes": ["By their coarse meshes of k-points, the list's energies can be several meV off.", "The lowest calculated mixture of competing phases rests on the fitted energy of V, with which that metal's compounds are usually off by 0.1 eV for each of its atoms, and seldom by over 0.3. Alloys and other metal-rich compounds of V are left out in r²SCAN+U, and one of them might lower the mixture.", "Spins are parallel out to 3.76 Å, and opposed in all of the V1–V2 pairs at 4.07 Å and in none at 4.83 Å. The spins form alternating (010) layers, 2.9 Å apart. The pairs that O bridges at over 140° are V–O–V at 3.76 Å (166°), all parallel; and V–O–V at 4.07 Å (175°), all opposed.", "This is the lowest state found from 50 collinear starts. The list's distances and energies, per V, are from rougher runs with fewer k-points, on the structure relaxed from parallel spins. With the two compared states relaxed and with the full k-points, this state lies 18.6 meV per V below parallel spins. The list leaves out further states, from −8.4 up.", "The electrons with a U may settle in several states, and this is the lowest that a search found in this cell."]}}